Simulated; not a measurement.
{"material": "amorphous AlPO₄ on InGaAs₂", "family": "amorphous insulators on silicon, germanium and other cubic channels", "design": {"channel": "InGaAs2", "host": "P", "guest": "Al", "share": 0.5, "nitrogen": 0}, "what": "one cell of amorphous AlPO₄", "formula": "Al19O76P19", "method": "Quenched from the melt with the learned potential PET-MAD, which also gave the vibrations, and relaxed with its cell in r²SCAN (our DFT code). The gap with vibrations is from one snapshot, so its difference from the gap at rest is noisy. A gap is at Γ. It passes over one filled level for every 20 anions, and up to as many empty ones that are spread over fewer than ten atoms. The optical permittivity is from r²SCAN in VASP.", "check_against_measurements": {"summary": "This method failed its check, against internal photoemission from one group on 12 channels and photoemission from seven groups on silicon. Between channels, a change in the insulator's conduction edge over the channel's valence edge was 0.68 eV off (root mean square), where 0.5 was allowed and predicting no change gives 0.70. A change of insulator was 0.69 eV off for electrons, against 0.64, and 0.87 for holes, against 0.92. Without silica, both were about twice as far off as predicting no change. Against internal photoemission, the conduction edges of insulators other than silica lay 0.5 eV too low on silicon, on average, and 0.5 eV too high on germanium. Barriers for holes were 0.7 eV too high on average, and Al₂O₃'s and HfO₂'s on silicon 0.9 to 2.3 eV too high. Nine of the alloy channels weren't compared, SiGe among them. The channel's gap, which the barrier for electrons subtracts, is unchecked, as are the density, the permittivity and the bonds.", "properties": {}}, "caveats": ["By our own rule, a cell is partly crystallised if its cations' strongest Bragg peak is over half a perfect crystal's. Glassy ones have 0.15 to 0.4 of it, and some lie between.", "The hybrid's gaps of these glasses can miss those of real films by about 2 eV either way. Silica's is 9.9 eV against a measured 8.9 (Afanas'ev and Stesmans, 2000)."], "quench_ps": 13.8, "partly_crystallised": false, "density_g_cm3": 2.072, "optical_permittivity_zz": 2.01, "gap_ev": {"r2scan": 5.196, "hse06": 6.287, "dielectric_dependent_pbe0": 9.6, "dielectric_dependent_pbe0_with_vibrations": 9.065}, "cations": {"Al": {"anions_around": 4.105, "median_bond_angstrom": 1.769}, "P": {"anions_around": 4.0, "median_bond_angstrom": 1.525}}, "largest_force_left_ev_angstrom": 0.026, "structure_from_learned_potential": {"lattice_angstrom": [[12.302, 0.0, 0.0], [0.0, 12.302, 0.0], [0.0, 0.0, 12.302]], "sites_fractional": [["O", 0.2015, 0.3989, 0.5437], ["O", 0.3215, 0.0822, 0.5044], ["O", 0.5297, 0.9024, 0.0228], ["O", 0.6024, 0.4555, 0.9342], ["P", 0.4574, 0.8919, 0.7268], ["P", 0.9242, 0.6486, 0.3332], ["Al", 0.54, 0.7488, 0.5553], ["P", 0.1805, 0.3297, 0.2221], ["O", 0.479, 0.1584, 0.1242], ["O", 0.9506, 0.3433, 0.698], ["O", 0.9506, 0.9929, 0.614], ["P", 0.9675, 0.0143, 0.0988], ["O", 0.8889, 0.1473, 0.7635], ["O", 0.6678, 0.592, 0.1938], ["O", 0.0907, 0.0147, 0.7649], ["P", 0.8078, 0.8447, 0.7954], ["Al", 0.0318, 0.7433, 0.7835], ["O", 0.4094, 0.7651, 0.1765], ["O", 0.049, 0.5464, 0.5257], ["Al", 0.1887, 0.5407, 0.4989], ["O", 0.3896, 0.1242, 0.3], ["Al", 0.2072, 0.9577, 0.0975], ["O", 0.9288, 0.1317, 0.111], ["Al", 0.6581, 0.6703, 0.083], ["O", 0.5379, 0.2931, 0.8197], ["O", 0.2776, 0.4842, 0.393], ["Al", 0.0271, 0.2217, 0.0582], ["O", 0.0993, 0.1702, 0.9541], ["O", 0.5168, 0.982, 0.2231], ["O", 0.1855, 0.9883, 0.3742], ["O", 0.7316, 0.6069, 0.9721], ["O", 0.3554, 0.2912, 0.4573], ["O", 0.9293, 0.8355, 0.8151], ["Al", 0.8202, 0.0612, 0.6572], ["O", 0.9159, 0.7367, 0.0493], ["O", 0.7991, 0.4134, 0.1392], ["O", 0.2134, 0.8265, 0.1574], ["O", 0.7148, 0.5337, 0.7799], ["O", 0.052, 0.1705, 0.6377], ["P", 0.056, 0.0449, 0.6502], ["P", 0.9843, 0.6438, 0.0064], ["P", 0.5859, 0.9934, 0.5552], ["O", 0.8924, 0.9392, 0.1627], ["O", 0.6753, 0.4006, 0.3362], ["O", 0.9728, 0.982, 0.9785], ["O", 0.4998, 0.9904, 0.6558], ["O", 0.509, 0.357, 0.2303], ["O", 0.2935, 0.3164, 0.1755], ["P", 0.8692, 0.4239, 0.0399], ["O", 0.0408, 0.6257, 0.2955], ["P", 0.5986, 0.3074, 0.3051], ["Al", 0.6073, 0.8311, 0.9238], ["O", 0.3312, 0.782, 0.9572], ["O", 0.2856, 0.7907, 0.3379], ["O", 0.5482, 0.2531, 0.4023], ["O", 0.8539, 0.1898, 0.5812], ["O", 0.5537, 0.7091, 0.9931], ["P", 0.2627, 0.3668, 0.4395], ["Al", 0.0838, 0.0418, 0.9038], ["O", 0.7717, 0.7486, 0.7239], ["P", 0.7094, 0.5106, 0.899], ["P", 0.4273, 0.0647, 0.1997], ["O", 0.3316, 0.017, 0.1379], ["Al", 0.7346, 0.6243, 0.6657], ["O", 0.6262, 0.6459, 0.5835], ["O", 0.9949, 0.6396, 0.885], ["O", 0.8747, 0.7428, 0.2725], ["P", 0.9286, 0.2291, 0.674], ["O", 0.1372, 0.4434, 0.1985], ["O", 0.1946, 0.9584, 0.9544], ["O", 0.1602, 0.7839, 0.7976], ["P", 0.5521, 0.3286, 0.9313], ["Al", 0.6383, 0.1706, 0.1078], ["O", 0.8554, 0.5467, 0.3261], ["O", 0.4491, 0.347, 0.0017], ["Al", 0.7421, 0.4919, 0.2521], ["O", 0.6915, 0.046, 0.0917], ["O", 0.6349, 0.2671, 0.0041], ["O", 0.6902, 0.047, 0.588], ["O", 0.0926, 0.6359, 0.0653], ["Al", 0.8453, 0.8096, 0.1504], ["Al", 0.6193, 0.9357, 0.1291], ["P", 0.9599, 0.6234, 0.5638], ["Al", 0.2552, 0.8562, 0.8672], ["Al", 0.1297, 0.5826, 0.1917], ["Al", 0.432, 0.1625, 0.4338], ["O", 0.3517, 0.925, 0.7785], ["O", 0.8037, 0.4256, 0.9296], ["O", 0.0837, 0.0066, 0.1464], ["O", 0.6019, 0.8745, 0.5217], ["Al", 0.4394, 0.7877, 0.037], ["O", 0.1837, 0.3107, 0.35], ["O", 0.9244, 0.538, 0.0509], ["P", 0.2929, 0.754, 0.2157], ["O", 0.5501, 0.8705, 0.8052], ["O", 0.2945, 0.8761, 0.5145], ["O", 0.5265, 0.0576, 0.47], ["O", 0.9558, 0.3414, 0.0264], ["O", 0.4472, 0.7895, 0.6584], ["Al", 0.4262, 0.3, 0.1324], ["O", 0.1529, 0.9998, 0.5796], ["O", 0.778, 0.9525, 0.7468], ["O", 0.258, 0.6358, 0.2138], ["O", 0.2368, 0.6777, 0.5028], ["P", 0.3145, 0.7644, 0.4593], ["O", 0.0048, 0.7003, 0.6478], ["O", 0.7464, 0.833, 0.9059], ["P", 0.2361, 0.9975, 0.4809], ["O", 0.854, 0.5725, 0.5988], ["O", 0.4312, 0.7272, 0.4599], ["O", 0.702, 0.8087, 0.1298], ["O", 0.6637, 0.2261, 0.2353], ["O", 0.1023, 0.248, 0.1784], ["O", 0.9318, 0.691, 0.4545]]}, "structure_after_r2scan": {"lattice_angstrom": [[12.347, 0.086, 0.31], [0.086, 12.347, 0.238], [0.31, 0.238, 12.193]], "sites_fractional": [["O", 0.1971, 0.391, 0.5548], ["O", 0.3242, 0.0674, 0.5149], ["O", 0.5255, 0.9034, 0.0222], ["O", 0.6141, 0.47, 0.9643], ["P", 0.4607, 0.8804, 0.722], ["P", 0.9119, 0.6522, 0.3416], ["Al", 0.5479, 0.7368, 0.551], ["P", 0.1743, 0.3347, 0.2307], ["O", 0.4757, 0.1655, 0.1272], ["O", 0.945, 0.3215, 0.535], ["O", 0.96, 0.9733, 0.6207], ["P", 0.9653, 0.0191, 0.1034], ["O", 0.8651, 0.1714, 0.6776], ["O", 0.6667, 0.5929, 0.2052], ["O", 0.0814, 0.0426, 0.7651], ["P", 0.8065, 0.8526, 0.7896], ["Al", 0.0314, 0.7521, 0.7842], ["O", 0.4078, 0.759, 0.1816], ["O", 0.056, 0.554, 0.5281], ["Al", 0.1949, 0.5332, 0.5098], ["O", 0.3788, 0.1248, 0.3028], ["Al", 0.2063, 0.9626, 0.101], ["O", 0.9289, 0.1369, 0.1176], ["Al", 0.6571, 0.6762, 0.0946], ["O", 0.5557, 0.3346, 0.825], ["O", 0.2773, 0.4758, 0.3974], ["Al", 0.0318, 0.2266, 0.0681], ["O", 0.1049, 0.1749, 0.9614], ["O", 0.5017, 0.9808, 0.2208], ["O", 0.1963, 0.9768, 0.3852], ["O", 0.7418, 0.6201, 0.9843], ["O", 0.3424, 0.2768, 0.4581], ["O", 0.9262, 0.8431, 0.8114], ["Al", 0.8229, 0.046, 0.617], ["O", 0.9141, 0.7438, 0.059], ["O", 0.8041, 0.4161, 0.1551], ["O", 0.2172, 0.8344, 0.171], ["O", 0.7201, 0.544, 0.7961], ["O", 0.0548, 0.1522, 0.5889], ["P", 0.0583, 0.0372, 0.6445], ["P", 0.9845, 0.653, 0.0138], ["P", 0.5873, 0.9797, 0.5355], ["O", 0.8859, 0.9438, 0.167], ["O", 0.667, 0.3945, 0.3448], ["O", 0.9747, 0.9923, 0.9814], ["O", 0.5063, 0.9767, 0.6449], ["O", 0.5041, 0.3569, 0.24], ["O", 0.2897, 0.3257, 0.1829], ["P", 0.8772, 0.4318, 0.0542], ["O", 0.0264, 0.6319, 0.293], ["P", 0.5927, 0.3042, 0.3122], ["Al", 0.6062, 0.8326, 0.9236], ["O", 0.3313, 0.7834, 0.9627], ["O", 0.2847, 0.7744, 0.3495], ["O", 0.54, 0.2457, 0.4111], ["O", 0.8782, 0.1265, 0.4918], ["O", 0.5566, 0.7108, 0.0005], ["P", 0.2545, 0.3586, 0.446], ["Al", 0.0899, 0.0513, 0.9063], ["O", 0.7728, 0.7554, 0.7241], ["P", 0.7192, 0.5237, 0.9172], ["P", 0.4173, 0.0695, 0.1999], ["O", 0.3234, 0.0316, 0.1359], ["Al", 0.7414, 0.6286, 0.6746], ["O", 0.6395, 0.6415, 0.5871], ["O", 0.9923, 0.6482, 0.8908], ["O", 0.8578, 0.7476, 0.2846], ["P", 0.9268, 0.2081, 0.5672], ["O", 0.1287, 0.4479, 0.2067], ["O", 0.1972, 0.9627, 0.9555], ["O", 0.156, 0.7948, 0.8061], ["P", 0.5608, 0.3491, 0.942], ["Al", 0.635, 0.1736, 0.1121], ["O", 0.8443, 0.5506, 0.3423], ["O", 0.4532, 0.3611, 0.0112], ["Al", 0.7392, 0.4925, 0.267], ["O", 0.6836, 0.0481, 0.0925], ["O", 0.6369, 0.2737, 0.008], ["O", 0.6916, 0.0317, 0.5594], ["O", 0.0939, 0.6461, 0.0657], ["Al", 0.8373, 0.8162, 0.1589], ["Al", 0.61, 0.9377, 0.1274], ["P", 0.9663, 0.6284, 0.5714], ["Al", 0.2552, 0.8561, 0.8715], ["Al", 0.1226, 0.5872, 0.1946], ["Al", 0.4255, 0.1527, 0.4354], ["O", 0.3528, 0.9163, 0.7714], ["O", 0.8154, 0.4392, 0.9436], ["O", 0.0788, 0.005, 0.1509], ["O", 0.6045, 0.8618, 0.5042], ["Al", 0.4377, 0.7865, 0.0401], ["O", 0.1731, 0.3118, 0.3595], ["O", 0.9297, 0.545, 0.0662], ["P", 0.2902, 0.7514, 0.2238], ["O", 0.5473, 0.8602, 0.8039], ["O", 0.3066, 0.8615, 0.5211], ["O", 0.524, 0.0435, 0.453], ["O", 0.9648, 0.3502, 0.0354], ["O", 0.4554, 0.7774, 0.6585], ["Al", 0.424, 0.3073, 0.1421], ["O", 0.1617, 0.9749, 0.5953], ["O", 0.7768, 0.9585, 0.7329], ["O", 0.2495, 0.637, 0.217], ["O", 0.2515, 0.6631, 0.5233], ["P", 0.324, 0.7503, 0.4678], ["O", 0.0116, 0.7071, 0.6487], ["O", 0.7434, 0.8453, 0.9032], ["P", 0.2444, 0.9812, 0.4914], ["O", 0.8664, 0.5729, 0.6204], ["O", 0.4413, 0.7149, 0.4591], ["O", 0.6956, 0.8133, 0.1351], ["O", 0.6584, 0.2253, 0.2391], ["O", 0.1029, 0.2517, 0.1865], ["O", 0.9263, 0.6923, 0.4624]]}, "run_times": ["r²SCAN and HSE06 on the channel's crystal in our DFT code (8 atoms): 279 s on 16 vCPUs (AMD EPYC).", "melt, quench and vibrations of the glass with PET-MAD, 6 runs (114 atoms): 1,860 to 2,666 s each on 4 vCPUs (AMD EPYC, Intel Xeon).", "r²SCAN relaxation of the glass in our DFT code, 6 runs (114 atoms): 264 to 468 s each on 16 vCPUs (AMD EPYC, Intel Xeon).", "levels of the glass in our DFT code, once with HSE06 and twice with dielectric-dependent PBE0, 6 runs (114 atoms): 201 to 422 s each on 16 vCPUs (AMD EPYC).", "melt and quench of the insulator on the channel with PET-MAD, 10 runs (256 atoms): 673 to 1,844 s each on 16 vCPUs (AMD EPYC, Intel Xeon).", "r²SCAN relaxation of the stack in our DFT code, 10 runs (256 atoms): 275 to 717 s each on 16 vCPUs (AMD EPYC, Intel Xeon)."]}